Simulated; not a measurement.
{"series": "dissociative adsorption, as the site changes (reaction: SiH₃CH₃(g) → SiH₂CH₃* + H*; crystal: Ge; face: (001)-2×1; cover of the other sites: none)", "what_changes": "the site", "about": "These values are gathered from the members' own records, and the series may have further members that aren't given here. A pair of members is compared in the methods that have both. The methods disagree on it if two put it in opposite orders, each by more than any stated margin, and it's otherwise too close to tell if one is within that margin. Signs are counted likewise. A percentage is null where the mean size is within the margin. Agreement between methods doesn't show that they're right.", "quantities": [{"quantity": "the barrier from the lowest earlier minimum on the surface to the saddle, in eV", "methods_and_checks": ["Plane-wave PAW DFT on slabs in the DFT code, with no zero-point terms. A learned potential proposed the structures, r²SCAN+rVV10 converged them, and any other method is a single point on those. This sort of step missed our check against measurements. Against 3 measured activation energies of hydrides' and HCl's sticking on Si(001) and Ge(001), with zero-point terms added and the lowest of our mechanisms for each, r²SCAN+rVV10 was off by 0.33 eV on average (98% of their mean size), and too low in each. On the same structures the error was 0.26 eV (77%) in HSE06-D3(BJ), 0.21 eV (62%) in rev-vdW-DF2, 0.19 eV (57%) in RPBE. An apparent activation energy of sticking is only a rough measure of the saddle's energy from the gas. RPBE has no dispersion term, so can put a state that dispersion binds, as it does a large adsorbed molecule, far too high. The methods' agreement is therefore also counted without it."], "members": [{"member": "at neighbouring atoms of two dimers in one row (bare Ge and bare Ge)", "r²SCAN+rVV10": 0.63, "HSE06-D3(BJ)": 0.73, "rev-vdW-DF2": 0.65, "RPBE": 0.69}, {"member": "at the two atoms of one dimer (bare Ge and bare Ge)", "r²SCAN+rVV10": 0.6, "HSE06-D3(BJ)": 0.72, "rev-vdW-DF2": 0.69, "RPBE": 0.5}], "agreement": {"margin": 0.03, "all methods but RPBE": {"on_each_member's_sign": {"agree": 2, "disagree": 0}, "on_each_pair's_order": {"agree": 0, "disagree": 0, "too_close_to_tell": 1}}, "all methods": {"on_each_member's_sign": {"agree": 2, "disagree": 0}, "on_each_pair's_order": {"agree": 0, "disagree": 1}}, "HSE06-D3(BJ) against r²SCAN+rVV10": {"on_each_member's_sign": {"agree": 2, "disagree": 0}, "on_each_pair's_order": {"agree": 0, "disagree": 0, "too_close_to_tell": 1}, "mean_difference": 0.11, "mean_absolute_difference_as_percent_of_the_mean_size": 17.9, "mean_absolute_difference_in_changes_between_members_as_percent_of_their_mean_size": 66.7}, "rev-vdW-DF2 against r²SCAN+rVV10": {"on_each_member's_sign": {"agree": 2, "disagree": 0}, "on_each_pair's_order": {"agree": 0, "disagree": 0, "too_close_to_tell": 1}, "mean_difference": 0.055, "mean_absolute_difference_as_percent_of_the_mean_size": 8.9, "mean_absolute_difference_in_changes_between_members_as_percent_of_their_mean_size": 233.3}, "RPBE against r²SCAN+rVV10": {"on_each_member's_sign": {"agree": 2, "disagree": 0}, "on_each_pair's_order": {"agree": 0, "disagree": 0, "too_close_to_tell": 1}, "mean_difference": -0.02, "mean_absolute_difference_as_percent_of_the_mean_size": 13.0, "mean_absolute_difference_in_changes_between_members_as_percent_of_their_mean_size": 533.3}}}, {"quantity": "the largest rise on the whole way from the reactants to the products, any desorption included, in eV", "methods_and_checks": ["Plane-wave PAW DFT on slabs in the DFT code, with no zero-point terms. A learned potential proposed the structures, r²SCAN+rVV10 converged them, and any other method is a single point on those. This sort of step missed our check against measurements. Against 3 measured activation energies of hydrides' and HCl's sticking on Si(001) and Ge(001), with zero-point terms added and the lowest of our mechanisms for each, r²SCAN+rVV10 was off by 0.33 eV on average (98% of their mean size), and too low in each. On the same structures the error was 0.26 eV (77%) in HSE06-D3(BJ), 0.21 eV (62%) in rev-vdW-DF2, 0.19 eV (57%) in RPBE. An apparent activation energy of sticking is only a rough measure of the saddle's energy from the gas. RPBE has no dispersion term, so can put a state that dispersion binds, as it does a large adsorbed molecule, far too high. The methods' agreement is therefore also counted without it."], "members": [{"member": "at neighbouring atoms of two dimers in one row (bare Ge and bare Ge)", "r²SCAN+rVV10": 0.63, "HSE06-D3(BJ)": 0.73, "rev-vdW-DF2": 0.65, "RPBE": 0.78}, {"member": "at the two atoms of one dimer (bare Ge and bare Ge)", "r²SCAN+rVV10": 0.6, "HSE06-D3(BJ)": 0.72, "rev-vdW-DF2": 0.69, "RPBE": 0.77}], "agreement": {"margin": 0.03, "all methods but RPBE": {"on_each_member's_sign": {"agree": 2, "disagree": 0}, "on_each_pair's_order": {"agree": 0, "disagree": 0, "too_close_to_tell": 1}}, "all methods": {"on_each_member's_sign": {"agree": 2, "disagree": 0}, "on_each_pair's_order": {"agree": 0, "disagree": 0, "too_close_to_tell": 1}}, "HSE06-D3(BJ) against r²SCAN+rVV10": {"on_each_member's_sign": {"agree": 2, "disagree": 0}, "on_each_pair's_order": {"agree": 0, "disagree": 0, "too_close_to_tell": 1}, "mean_difference": 0.11, "mean_absolute_difference_as_percent_of_the_mean_size": 17.9, "mean_absolute_difference_in_changes_between_members_as_percent_of_their_mean_size": 66.7}, "rev-vdW-DF2 against r²SCAN+rVV10": {"on_each_member's_sign": {"agree": 2, "disagree": 0}, "on_each_pair's_order": {"agree": 0, "disagree": 0, "too_close_to_tell": 1}, "mean_difference": 0.055, "mean_absolute_difference_as_percent_of_the_mean_size": 8.9, "mean_absolute_difference_in_changes_between_members_as_percent_of_their_mean_size": 233.3}, "RPBE against r²SCAN+rVV10": {"on_each_member's_sign": {"agree": 2, "disagree": 0}, "on_each_pair's_order": {"agree": 0, "disagree": 0, "too_close_to_tell": 1}, "mean_difference": 0.16, "mean_absolute_difference_as_percent_of_the_mean_size": 26.0, "mean_absolute_difference_in_changes_between_members_as_percent_of_their_mean_size": 66.7}}}, {"quantity": "the saddle's energy from the gas, in eV", "methods_and_checks": ["Plane-wave PAW DFT on slabs in the DFT code, with no zero-point terms. A learned potential proposed the structures, r²SCAN+rVV10 converged them, and any other method is a single point on those. This sort of step missed our check against measurements. Against 3 measured activation energies of hydrides' and HCl's sticking on Si(001) and Ge(001), with zero-point terms added and the lowest of our mechanisms for each, r²SCAN+rVV10 was off by 0.33 eV on average (98% of their mean size), and too low in each. On the same structures the error was 0.26 eV (77%) in HSE06-D3(BJ), 0.21 eV (62%) in rev-vdW-DF2, 0.19 eV (57%) in RPBE. An apparent activation energy of sticking is only a rough measure of the saddle's energy from the gas. RPBE has no dispersion term, so can put a state that dispersion binds, as it does a large adsorbed molecule, far too high. The methods' agreement is therefore also counted without it."], "members": [{"member": "at neighbouring atoms of two dimers in one row (bare Ge and bare Ge)", "r²SCAN+rVV10": 0.15, "HSE06-D3(BJ)": 0.14, "rev-vdW-DF2": 0.25, "RPBE": 0.78}, {"member": "at the two atoms of one dimer (bare Ge and bare Ge)", "r²SCAN+rVV10": 0.09, "HSE06-D3(BJ)": 0.08, "rev-vdW-DF2": 0.31, "RPBE": 0.77}], "agreement": {"margin": 0.03, "all methods but RPBE": {"on_each_member's_sign": {"agree": 2, "disagree": 0}, "on_each_pair's_order": {"agree": 0, "disagree": 1}}, "all methods": {"on_each_member's_sign": {"agree": 2, "disagree": 0}, "on_each_pair's_order": {"agree": 0, "disagree": 1}}, "HSE06-D3(BJ) against r²SCAN+rVV10": {"on_each_member's_sign": {"agree": 2, "disagree": 0}, "on_each_pair's_order": {"agree": 1, "disagree": 0}, "mean_difference": -0.01, "mean_absolute_difference_as_percent_of_the_mean_size": 8.3, "mean_absolute_difference_in_changes_between_members_as_percent_of_their_mean_size": 0.0}, "rev-vdW-DF2 against r²SCAN+rVV10": {"on_each_member's_sign": {"agree": 2, "disagree": 0}, "on_each_pair's_order": {"agree": 0, "disagree": 1}, "mean_difference": 0.16, "mean_absolute_difference_as_percent_of_the_mean_size": 133.3, "mean_absolute_difference_in_changes_between_members_as_percent_of_their_mean_size": 200.0}, "RPBE against r²SCAN+rVV10": {"on_each_member's_sign": {"agree": 2, "disagree": 0}, "on_each_pair's_order": {"agree": 0, "disagree": 0, "too_close_to_tell": 1}, "mean_difference": 0.655, "mean_absolute_difference_as_percent_of_the_mean_size": 545.8, "mean_absolute_difference_in_changes_between_members_as_percent_of_their_mean_size": 83.3}}}, {"quantity": "the adsorption energy, in eV", "methods_and_checks": ["Plane-wave PAW DFT on slabs in the DFT code, with no zero-point terms. A learned potential proposed the structures, r²SCAN+rVV10 converged them, and any other method is a single point on those. This sort of step missed our check against measurements. Against 3 measured activation energies of hydrides' and HCl's sticking on Si(001) and Ge(001), with zero-point terms added and the lowest of our mechanisms for each, r²SCAN+rVV10 was off by 0.33 eV on average (98% of their mean size), and too low in each. On the same structures the error was 0.26 eV (77%) in HSE06-D3(BJ), 0.21 eV (62%) in rev-vdW-DF2, 0.19 eV (57%) in RPBE. An apparent activation energy of sticking is only a rough measure of the saddle's energy from the gas. RPBE has no dispersion term, so can put a state that dispersion binds, as it does a large adsorbed molecule, far too high. The methods' agreement is therefore also counted without it."], "members": [{"member": "at neighbouring atoms of two dimers in one row (bare Ge and bare Ge)", "r²SCAN+rVV10": -0.48, "HSE06-D3(BJ)": -0.58, "rev-vdW-DF2": -0.4, "RPBE": 0.09}, {"member": "at the two atoms of one dimer (bare Ge and bare Ge)", "r²SCAN+rVV10": -0.5, "HSE06-D3(BJ)": -0.64, "rev-vdW-DF2": -0.38, "RPBE": 0.27}], "agreement": {"margin": 0.03, "all methods but RPBE": {"on_each_member's_sign": {"agree": 2, "disagree": 0}, "on_each_pair's_order": {"agree": 0, "disagree": 0, "too_close_to_tell": 1}}, "all methods": {"on_each_member's_sign": {"agree": 0, "disagree": 2}, "on_each_pair's_order": {"agree": 0, "disagree": 1}}, "HSE06-D3(BJ) against r²SCAN+rVV10": {"on_each_member's_sign": {"agree": 2, "disagree": 0}, "on_each_pair's_order": {"agree": 0, "disagree": 0, "too_close_to_tell": 1}, "mean_difference": -0.12, "mean_absolute_difference_as_percent_of_the_mean_size": 24.5, "mean_absolute_difference_in_changes_between_members_as_percent_of_their_mean_size": null}, "rev-vdW-DF2 against r²SCAN+rVV10": {"on_each_member's_sign": {"agree": 2, "disagree": 0}, "on_each_pair's_order": {"agree": 0, "disagree": 0, "too_close_to_tell": 1}, "mean_difference": 0.1, "mean_absolute_difference_as_percent_of_the_mean_size": 20.4, "mean_absolute_difference_in_changes_between_members_as_percent_of_their_mean_size": null}, "RPBE against r²SCAN+rVV10": {"on_each_member's_sign": {"agree": 0, "disagree": 2}, "on_each_pair's_order": {"agree": 0, "disagree": 0, "too_close_to_tell": 1}, "mean_difference": 0.67, "mean_absolute_difference_as_percent_of_the_mean_size": 136.7, "mean_absolute_difference_in_changes_between_members_as_percent_of_their_mean_size": null}}}, {"quantity": "the reaction energy, in eV", "methods_and_checks": ["Plane-wave PAW DFT on slabs in the DFT code, with no zero-point terms. A learned potential proposed the structures, r²SCAN+rVV10 converged them, and any other method is a single point on those. This sort of step missed our check against measurements. Against 3 measured activation energies of hydrides' and HCl's sticking on Si(001) and Ge(001), with zero-point terms added and the lowest of our mechanisms for each, r²SCAN+rVV10 was off by 0.33 eV on average (98% of their mean size), and too low in each. On the same structures the error was 0.26 eV (77%) in HSE06-D3(BJ), 0.21 eV (62%) in rev-vdW-DF2, 0.19 eV (57%) in RPBE. An apparent activation energy of sticking is only a rough measure of the saddle's energy from the gas. RPBE has no dispersion term, so can put a state that dispersion binds, as it does a large adsorbed molecule, far too high. The methods' agreement is therefore also counted without it."], "members": [{"member": "at neighbouring atoms of two dimers in one row (bare Ge and bare Ge)", "r²SCAN+rVV10": -1.44, "HSE06-D3(BJ)": -1.5, "rev-vdW-DF2": -1.09, "RPBE": -0.58}, {"member": "at the two atoms of one dimer (bare Ge and bare Ge)", "r²SCAN+rVV10": -1.61, "HSE06-D3(BJ)": -1.69, "rev-vdW-DF2": -1.23, "RPBE": -0.79}], "agreement": {"margin": 0.03, "all methods but RPBE": {"on_each_member's_sign": {"agree": 2, "disagree": 0}, "on_each_pair's_order": {"agree": 1, "disagree": 0}}, "all methods": {"on_each_member's_sign": {"agree": 2, "disagree": 0}, "on_each_pair's_order": {"agree": 1, "disagree": 0}}, "HSE06-D3(BJ) against r²SCAN+rVV10": {"on_each_member's_sign": {"agree": 2, "disagree": 0}, "on_each_pair's_order": {"agree": 1, "disagree": 0}, "mean_difference": -0.07, "mean_absolute_difference_as_percent_of_the_mean_size": 4.6, "mean_absolute_difference_in_changes_between_members_as_percent_of_their_mean_size": 11.8}, "rev-vdW-DF2 against r²SCAN+rVV10": {"on_each_member's_sign": {"agree": 2, "disagree": 0}, "on_each_pair's_order": {"agree": 1, "disagree": 0}, "mean_difference": 0.365, "mean_absolute_difference_as_percent_of_the_mean_size": 23.9, "mean_absolute_difference_in_changes_between_members_as_percent_of_their_mean_size": 17.6}, "RPBE against r²SCAN+rVV10": {"on_each_member's_sign": {"agree": 2, "disagree": 0}, "on_each_pair's_order": {"agree": 1, "disagree": 0}, "mean_difference": 0.84, "mean_absolute_difference_as_percent_of_the_mean_size": 55.1, "mean_absolute_difference_in_changes_between_members_as_percent_of_their_mean_size": 23.5}}}]}